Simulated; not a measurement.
{"series": "CH2ICH*, on the clean faces of conductors", "what_changes": "the face", "about": "These values are gathered from the members' own records, and the series may have further members that aren't given here. A pair of members is compared in the methods that have both. The methods disagree on it if two put it in opposite orders, each by more than any stated margin, and it's otherwise too close to tell if one is within that margin. Signs are counted likewise. A percentage is null where the mean size is within the margin. Agreement between methods doesn't show that they're right.", "quantities": [{"quantity": "the energy of 2 CH4(g) + HI(g) → CH2ICH* + 3 H2(g), in eV", "methods_and_checks": ["Plane-wave PAW DFT. rev-vdW-DF2 made the structures and vibrations, from starts that learned potentials proposed, and r²SCAN+rVV10, optB88-vdW and RPBE are single points on those structures. optB88-vdW is close kin to rev-vdW-DF2, so their agreement shows little, and RPBE has no dispersion, so it binds large fragments too weakly. A star marks what is adsorbed. Each fragment is alone in its cell on a clean face, where a film that grows is crowded and rough. Energies are electronic, with no zero-point energy unless they say so. Against 9 binding energies of H, O and small molecules on Ru, Rh and Ir, derived from measurements, the mean absolute error was 0.33 eV (29% of the mean size) in rev-vdW-DF2, 0.49 (43%) in r²SCAN+rVV10, 0.33 (29%) in optB88-vdW and 0.29 (25%) in RPBE. In rev-vdW-DF2, all of them were too strong. RPBE's error is mostly that of NH₃ and two alkanes, which it binds too weakly or not at all. In rev-vdW-DF2, 7 differences between them of over 0.2 eV (0.61 on average) were 25% off, and 100% had the right sign. So rev-vdW-DF2 missed our pass mark (0.2 eV and 25%, with differences under 50% off and 85% right in sign). Trends between faces are barely tested. No measured case had a halogen, a precursor or a large ligand, or was on Mo or a compound."], "members": [{"member": "Ru(0001)", "note": "In DFT 2 of its 3 starts didn't stay whole, and the lowest of those became CH2CH* + I*, so this minimum may be a high and short-lived one, whose energy is no guide to how strongly the face binds it.", "rev-vdW-DF2": 0.68, "r²SCAN+rVV10": 0.71, "optB88-vdW": 0.76, "RPBE": 2.07}, {"member": "W(110)", "note": "In DFT 4 of its 5 starts didn't stay whole, and the lowest of those became C2H2* + H* + I*, so this minimum may be a high and short-lived one, whose energy is no guide to how strongly the face binds it.", "rev-vdW-DF2": 0.52, "r²SCAN+rVV10": 0.57, "optB88-vdW": 0.59, "RPBE": 1.78}], "agreement": {"margin": 0.05, "all methods but RPBE": {"on_each_member's_sign": {"agree": 2, "disagree": 0}, "on_each_pair's_order": {"agree": 1, "disagree": 0}}, "all methods": {"on_each_member's_sign": {"agree": 2, "disagree": 0}, "on_each_pair's_order": {"agree": 1, "disagree": 0}}, "r²SCAN+rVV10 against rev-vdW-DF2": {"on_each_member's_sign": {"agree": 2, "disagree": 0}, "on_each_pair's_order": {"agree": 1, "disagree": 0}, "mean_difference": 0.04, "mean_absolute_difference_as_percent_of_the_mean_size": 6.7, "mean_absolute_difference_in_changes_between_members_as_percent_of_their_mean_size": 12.5}, "optB88-vdW against rev-vdW-DF2": {"on_each_member's_sign": {"agree": 2, "disagree": 0}, "on_each_pair's_order": {"agree": 1, "disagree": 0}, "mean_difference": 0.075, "mean_absolute_difference_as_percent_of_the_mean_size": 12.5, "mean_absolute_difference_in_changes_between_members_as_percent_of_their_mean_size": 6.3}, "RPBE against rev-vdW-DF2": {"on_each_member's_sign": {"agree": 2, "disagree": 0}, "on_each_pair's_order": {"agree": 1, "disagree": 0}, "mean_difference": 1.32, "mean_absolute_difference_as_percent_of_the_mean_size": 220.8, "mean_absolute_difference_in_changes_between_members_as_percent_of_their_mean_size": 81.2}}}]}